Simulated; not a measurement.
{"material": "ZrO2 with Gd on 18.8% of the cation sites and compensating vacancies on 4.69% of the O sites, stress-free", "series": ["Fluorite oxides with 6 Gd on cation sites and 3 anion vacancies, in a cell of 32 formula units, stress-free: the host changes", "ZrO2 with 6 X on cation sites and 3 anion vacancies, in a cell of 32 formula units, stress-free: the element X changes", "ZrO2 with 2n Gd on cation sites and n anion vacancies, in a cell of 32 formula units, stress-free: the number n changes"], "method": "Plane-wave PAW DFT in our DFT code, with static nuclei, in a neutral periodic cell of 32 formula units, Zr26Gd6O61. Structures were searched with the learned potential PET-MAD, which also proposed the steps, and relaxed on r²SCAN+rVV10's forces at the k-point (¼, ¼, ¼). Values in r²SCAN, PBEsol and LDA are each relaxed again in that functional, on its own lattice, and HSE06's are single points on the r²SCAN+rVV10 structures. Energies, gaps and charges are taken on four k-points that include Γ, after a search for lower electronic states, which also tries spin in the main method, and in the others if the gap is narrow. A gap is between the last filled and the first empty level there, a defect's included. The smooth cutoff is centred at 570 eV, or 510 eV in HSE06. The cell's edges are free and its angles held, but for the monoclinic phase's own. The polar phase's long axis is a, its polar and spacer layers alternate along b, and its polar axis is c. Space groups are those of the pure oxides. Each phase was tested for a plateau by relaxing its atoms further, towards 0.001 eV/Å, and then its cell if they moved, and any fall of over 0.5 meV per formula unit was kept. The cations are in one fixed quasi-random arrangement. The 4f shell of Gd is held in the core. Coordinations are Hoppe's effective ones, with their weighted bond lengths. PET-MAD tried each compensating vacancy or guest anion on each site in turn, separately in each stress-free phase. With several such vacancies that reaches only a few of their arrangements, so a phase's lowest one may lie several to tens of meV per formula unit under the one that is given. The search for the tetragonal phase leans against forms in which Hf and Zr lose their eighth bond, and of two searches for a sevenfold phase, one that keeps it whole is preferred to one that half collapses. Two cells' levels are lined up by the mean electrostatic potential at their O atoms. There is no vibrational, surface or interface energy.", "known_errors": ["The checks against measurements give mean differences, for r²SCAN+rVV10 unless another method is named. Our marks were set beforehand. A value's is in brackets, and changes between compositions or stresses have to be within 50% of their size, with 80% going the right way.", "The polar phase's lattice constants, against measured ones of HfO2 with Ce, Y or Zr and of ZrO2: 0.6% off on 16 values (mark 1%). This met our marks.", "The HSE06 gap, against a film of Hf0.5Zr0.5O2: 6% too high on 1 value (mark 10%). This met our marks.", "The tetragonal phase's energy over the monoclinic's at 0 K, against the heats of that change in hot HfO2 and ZrO2: 28% too high on 2 values (mark 30%); the change is 98% off. This missed our marks.", "Whether the dopants with which one lab found a high remanent polarisation (Y, La, Sr, Ba, Nd, Sm and Er) favour polar over monoclinic HfO2, at 6.25%, more than those with a low one (Al, Ga, In, Mg, Co and Ni): 42 of 42 pairs go the right way. This met our marks. The order within either group wasn't tested.", "Which way HfO2's phases move with more Y, Sr, Ba, Mg or Ce, against experiment: 5 of 6 go the right way. This met our marks. The wrong one is Mg's.", "Other dopants weren't checked, nor the effects of vacancies or strain.", "VASP's r²SCAN+rVV10 differs by 6% on 23 energies (of 36 meV per formula unit on average).", "In undoped crystals, on 33 energies (of 47 meV per formula unit on average), the differences from the RPA are 6% for r²SCAN+rVV10, 33% for r²SCAN, 13% for PBEsol, 35% for LDA and 50% for HSE06.", "A doped cell's stress-free phases are searched twice, the second time harder. So a lower form may remain.", "Another quasi-random arrangement of the dopants changed 84 energies between phases by 24% on average, and 28 meV per formula unit at most."], "doubts": ["Some of these results are doubtful; see the notes after them."], "energy_over_the_polar_phase_meV_per_formula_unit": {"monoclinic (P2₁/c)": {"r²SCAN+rVV10": -4.9, "r²SCAN": -21.4, "PBEsol": -19.7, "LDA": 0.1, "HSE06": -33.9, "methods_agree_on_the_sign": "too close to tell"}, "antipolar orthorhombic (Pbca)": {"r²SCAN+rVV10": -14.4, "r²SCAN": -12.4, "PBEsol": -11.7, "LDA": -13.6, "HSE06": -11.3, "methods_agree_on_the_sign": "yes"}, "tetragonal (P4₂/nmc)": {"r²SCAN+rVV10": -73.4, "r²SCAN": -66.3, "PBEsol": -69.1, "LDA": -87.2, "HSE06": -65.0, "methods_agree_on_the_sign": "yes"}}, "lowest_of_these": {"r²SCAN+rVV10": "tetragonal", "r²SCAN": "tetragonal", "PBEsol": "tetragonal", "LDA": "tetragonal", "HSE06": "tetragonal"}, "r²SCAN+rVV10_over_the_polar_phase_in_two_other_quasi_random_arrangements_searched_once_meV_per_formula_unit": ["no polar phase was found", {"monoclinic": 2.0, "antipolar": -14.8, "tetragonal": -97.2}], "changes": {"from": "ZrO2, stress-free", "the monoclinic (P2₁/c) phase's energy over the polar phase's, in meV per formula unit": {"r²SCAN+rVV10": 29.3, "r²SCAN": 29.0, "PBEsol": 33.0, "LDA": 39.6, "HSE06": 28.8, "methods_agree_on_the_sign": "yes"}, "the antipolar orthorhombic (Pbca) phase's energy over the polar phase's, in meV per formula unit": {"r²SCAN+rVV10": -0.6, "r²SCAN": -2.4, "PBEsol": -0.5, "LDA": -0.4, "HSE06": -3.9, "methods_agree_on_the_sign": "too close to tell"}, "the tetragonal (P4₂/nmc) phase's energy over the polar phase's, in meV per formula unit": {"r²SCAN+rVV10": -100.2, "r²SCAN": -96.7, "PBEsol": -95.1, "LDA": -97.3, "HSE06": -96.7, "methods_agree_on_the_sign": "yes"}, "the polar phase's gap, in eV": {"r²SCAN+rVV10": -0.49, "r²SCAN": -0.46, "PBEsol": -0.4, "LDA": -0.43, "HSE06": -0.5, "methods_agree_on_the_sign": "yes"}, "the polar phase's last filled and first empty levels, in eV": {"HSE06": [0.02, -0.48]}}, "phases": {"polar orthorhombic (Pca2₁)": {"search": "PET-MAD relaxed 523 starts, of which 45 kept this phase, and r²SCAN+rVV10 refined 3.", "r²SCAN+rVV10": {"a_b_c_A": [5.253, 5.145, 5.175], "volume_per_cation_site_A3": 34.97, "by_element": {"Gd": {"coordination": 6.4, "bond_A": 2.31, "bader_charge_e": 2.19}, "Zr": {"coordination": 6.5, "bond_A": 2.144, "bader_charge_e": 2.68}, "O": {"coordination": 3.4, "bond_A": 2.164, "bader_charge_e": -1.36}}, "mean_anion_shifts_from_fluorite_A": {"tetragonal_along_a": 0.278, "polar_along_c": 0.188, "antipolar_along_c": 0.18}, "rms_shift_from_the_pure_phase_A": 0.28}, "r²SCAN": {"a_b_c_A": [5.273, 5.155, 5.188]}, "PBEsol": {"a_b_c_A": [5.239, 5.131, 5.163]}, "LDA": {"a_b_c_A": [5.187, 5.095, 5.124]}, "gap_eV": {"r²SCAN+rVV10": 3.91, "r²SCAN": 3.94, "PBEsol": 3.47, "LDA": 3.47, "HSE06": 5.02}, "lowest_sites_found": [{"what": "anion vacancy", "bonded_sites": ["Gd", "Gd", "Zr"], "nearest_dopant_A": 2.1, "nearest_vacancy_A": 2.9}, {"what": "anion vacancy", "bonded_sites": ["Gd", "Gd", "Zr"], "nearest_dopant_A": 2.1, "nearest_vacancy_A": 2.9}, {"what": "anion vacancy", "bonded_sites": ["Zr", "Zr", "Zr"], "nearest_dopant_A": 4.3, "nearest_vacancy_A": 5.2}]}, "monoclinic (P2₁/c)": {"search": "PET-MAD relaxed 307 starts, of which 193 kept this phase, and r²SCAN+rVV10 refined 18.", "r²SCAN+rVV10": {"a_b_c_A": [5.351, 5.217, 5.246], "angles_deg": [90.0, 90.0, 98.3], "volume_per_cation_site_A3": 36.24, "by_element": {"Gd": {"coordination": 6.6, "bond_A": 2.314, "bader_charge_e": 2.2}, "Zr": {"coordination": 6.4, "bond_A": 2.133, "bader_charge_e": 2.67}, "O": {"coordination": 3.3, "bond_A": 2.155, "bader_charge_e": -1.35}}}, "r²SCAN": {"a_b_c_A": [5.374, 5.234, 5.257], "angles_deg": [90.0, 90.0, 98.5]}, "PBEsol": {"a_b_c_A": [5.342, 5.209, 5.237], "angles_deg": [90.0, 90.0, 98.7]}, "LDA": {"a_b_c_A": [5.291, 5.168, 5.196], "angles_deg": [90.0, 90.0, 98.5]}, "gap_eV": {"r²SCAN+rVV10": 4.08, "r²SCAN": 4.11, "PBEsol": 3.62, "LDA": 3.59, "HSE06": 5.19}, "last_filled_and_first_empty_levels'_shifts_from_the_polar_phase_eV": {"HSE06": [-0.09, 0.07]}, "lowest_sites_found": [{"what": "anion vacancy", "bonded_sites": ["Gd", "Gd", "Zr"], "nearest_dopant_A": 2.1, "nearest_vacancy_A": 5.6}, {"what": "anion vacancy", "bonded_sites": ["Zr", "Zr", "Zr"], "nearest_dopant_A": 3.8, "nearest_vacancy_A": 5.2}, {"what": "anion vacancy", "bonded_sites": ["Zr", "Zr", "Zr"], "nearest_dopant_A": 3.6, "nearest_vacancy_A": 5.2}]}, "antipolar orthorhombic (Pbca)": {"search": "PET-MAD relaxed 395 starts, of which 202 kept this phase, and r²SCAN+rVV10 refined 11.", "r²SCAN+rVV10": {"a_b_c_A": [5.272, 5.109, 5.171], "volume_per_cation_site_A3": 34.81, "by_element": {"Gd": {"coordination": 6.9, "bond_A": 2.334, "bader_charge_e": 2.2}, "Zr": {"coordination": 6.6, "bond_A": 2.144, "bader_charge_e": 2.68}, "O": {"coordination": 3.4, "bond_A": 2.167, "bader_charge_e": -1.36}}}, "r²SCAN": {"a_b_c_A": [5.286, 5.121, 5.185]}, "PBEsol": {"a_b_c_A": [5.256, 5.098, 5.157]}, "LDA": {"a_b_c_A": [5.202, 5.066, 5.115]}, "gap_eV": {"r²SCAN+rVV10": 3.86, "r²SCAN": 3.92, "PBEsol": 3.43, "LDA": 3.35, "HSE06": 4.96}, "last_filled_and_first_empty_levels'_shifts_from_the_polar_phase_eV": {"HSE06": [-0.01, -0.08]}, "lowest_sites_found": [{"what": "anion vacancy", "bonded_sites": ["Gd", "Gd", "Zr"], "nearest_dopant_A": 2.1, "nearest_vacancy_A": 5.3}, {"what": "anion vacancy", "bonded_sites": ["Zr", "Zr", "Zr"], "nearest_dopant_A": 3.7, "nearest_vacancy_A": 4.8}, {"what": "anion vacancy", "bonded_sites": ["Gd", "Zr", "Zr"], "nearest_dopant_A": 2.1, "nearest_vacancy_A": 4.8}]}, "tetragonal (P4₂/nmc)": {"search": "PET-MAD relaxed 211 starts, of which 211 kept this phase, and r²SCAN+rVV10 refined 18.", "r²SCAN+rVV10": {"a_b_c_A": [5.163, 5.155, 5.163], "volume_per_cation_site_A3": 34.35, "by_element": {"Gd": {"coordination": 7.8, "bond_A": 2.351, "bader_charge_e": 2.22}, "Zr": {"coordination": 6.7, "bond_A": 2.157, "bader_charge_e": 2.69}, "O": {"coordination": 3.5, "bond_A": 2.183, "bader_charge_e": -1.36}}, "rms_shift_from_the_pure_phase_A": 0.24, "share_of_Hf_and_Zr_with_eight_bonds_of_those_that_vacancies_allow": 0.74}, "r²SCAN": {"a_b_c_A": [5.18, 5.172, 5.181]}, "PBEsol": {"a_b_c_A": [5.146, 5.138, 5.146]}, "LDA": {"a_b_c_A": [5.099, 5.095, 5.101]}, "gap_eV": {"r²SCAN+rVV10": 4.26, "r²SCAN": 4.25, "PBEsol": 3.76, "LDA": 3.74, "HSE06": 5.4}, "last_filled_and_first_empty_levels'_shifts_from_the_polar_phase_eV": {"HSE06": [0.03, 0.4]}, "note": "It's nearer to the cubic phase than to the tetragonal one, and that shift is from the cubic one.", "lowest_sites_found": [{"what": "anion vacancy", "bonded_sites": ["Zr", "Zr", "Zr", "Zr"], "nearest_dopant_A": 4.3, "nearest_vacancy_A": 5.8}, {"what": "anion vacancy", "bonded_sites": ["Zr", "Zr", "Zr", "Zr"], "nearest_dopant_A": 4.3, "nearest_vacancy_A": 5.8}, {"what": "anion vacancy", "bonded_sites": ["Zr", "Zr", "Zr", "Zr"], "nearest_dopant_A": 4.3, "nearest_vacancy_A": 5.8}]}, "non-polar orthorhombic (Pbcn)": {"search": "PET-MAD relaxed 507 starts, of which 0 kept this phase, and r²SCAN+rVV10 refined 2.", "not_found": "In r²SCAN+rVV10 it relaxed to a structure nearer to the cubic phase. It ended 0.41 Å rms from the pure cubic phase, with 8 atoms over 0.7 Å from its sites, and 21% of the way to the antipolar phase. That end lies at -68.3 meV per formula unit from the polar phase."}}, "r²SCAN+rVV10_structure_of_the_polar_phase": {"cell_A": [[10.507, 0.0, 0.0], [0.0, 10.29, 0.0], [0.0, 0.0, 10.35]], "fractional_positions": {"Gd": "0.0122 0.9950 0.0024; 0.2379 0.5266 0.2438; 0.5169 0.2295 0.2595; 0.5051 0.5125 0.5167; 0.5063 0.7560 0.7546; 0.7309 0.5092 0.2557", "Zr": "0.0070 0.0062 0.4880; 0.9834 0.2503 0.2461; 0.9808 0.2391 0.7455; 0.0172 0.5074 0.9944; 0.0175 0.5129 0.4939; 0.9796 0.7439 0.2425; 0.9919 0.7413 0.7478; 0.2409 0.0110 0.2563; 0.2304 0.0047 0.7428; 0.2567 0.2280 0.9854; 0.2361 0.2483 0.5164; 0.2416 0.5135 0.7450; 0.2673 0.7429 0.9926; 0.2643 0.7518 0.5011; 0.5116 0.0080 0.0055; 0.4864 0.0109 0.5160; 0.4867 0.2434 0.7596; 0.5099 0.5099 0.0003; 0.4869 0.7510 0.2434; 0.7564 0.0053 0.2409; 0.7361 0.0058 0.7423; 0.7695 0.2386 0.9968; 0.7603 0.2342 0.4998; 0.7405 0.4953 0.7600; 0.7652 0.7315 0.9900; 0.7663 0.7360 0.5148", "O": "0.1453 0.1510 0.1326; 0.1035 0.1486 0.3801; 0.1212 0.1327 0.6252; 0.1196 0.1443 0.8674; 0.0739 0.4048 0.1619; 0.1864 0.4093 0.4197; 0.0834 0.3898 0.6581; 0.1836 0.4028 0.9210; 0.1242 0.6604 0.1136; 0.1122 0.6563 0.3746; 0.1380 0.6370 0.6195; 0.1185 0.6326 0.8672; 0.0741 0.9126 0.1990; 0.1755 0.9167 0.4268; 0.0799 0.8928 0.6530; 0.1780 0.8898 0.8949; 0.3854 0.1203 0.1224; 0.3574 0.1536 0.3876; 0.3716 0.1287 0.6335; 0.3625 0.0995 0.8738; 0.3412 0.3702 0.6412; 0.4225 0.3386 0.9285; 0.3848 0.6273 0.1165; 0.3685 0.6348 0.3791; 0.3731 0.6320 0.6326; 0.3677 0.6029 0.8773; 0.3190 0.8590 0.1601; 0.4176 0.8817 0.3906; 0.3493 0.8831 0.6409; 0.4262 0.8505 0.9315; 0.6492 0.1325 0.1212; 0.6272 0.0819 0.3878; 0.6247 0.1436 0.6321; 0.6117 0.1346 0.8777; 0.5106 0.4247 0.1833; 0.6358 0.3600 0.4142; 0.5755 0.4018 0.7001; 0.6767 0.3989 0.9393; 0.6291 0.6491 0.1220; 0.6201 0.6783 0.3842; 0.6506 0.6229 0.6310; 0.6263 0.6278 0.8800; 0.5830 0.9081 0.1718; 0.6120 0.8894 0.6045; 0.6678 0.8899 0.8913; 0.8883 0.1133 0.1290; 0.8637 0.1225 0.3702; 0.8798 0.1020 0.6183; 0.8604 0.1077 0.8654; 0.8175 0.3376 0.1651; 0.9156 0.3596 0.4156; 0.8217 0.3387 0.6652; 0.9300 0.3436 0.9118; 0.8859 0.6104 0.1204; 0.8725 0.6210 0.3822; 0.8923 0.6060 0.6257; 0.8705 0.5965 0.8745; 0.8311 0.8521 0.1449; 0.8785 0.8737 0.3986; 0.8354 0.8452 0.6687; 0.9226 0.8287 0.9082"}}, "notes_on_the_results": {"doubts": ["The cell that is listed as the polar phase is strongly distorted, and lies 34% of the way to the tetragonal phase. The other energies count from it.", "Of two searches for the stress-free polar phase, before any neutral vacancy was added, the less distorted cell was kept, which lay 34% of the way to another phase or variant. The other, at 42%, was 13 meV per formula unit lower in r²SCAN+rVV10.", "The cell that is listed as the antipolar phase is strongly distorted, and lies 27% of the way to the cubic phase.", "Of two searches for the stress-free antipolar phase, before any neutral vacancy was added, the less distorted cell was kept, which lay 27% of the way to another phase or variant. The other, at 40%, was 11 meV per formula unit lower in r²SCAN+rVV10.", "Of the Hf and Zr that could have eight bonds in the tetragonal cell, fewer keep them in r²SCAN (49%) than in r²SCAN+rVV10 (74%). So that cell has distorted there, and part of the difference between the functionals is one of structure."]}, "run_times": ["one phase's search with PET-MAD, and its r²SCAN+rVV10 relaxations in our DFT code, 15 runs (93 atoms): 1,627 to 4,662 s each on 4 vCPUs (AMD EPYC).", "one phase's search with PET-MAD, and its r²SCAN+rVV10 relaxations in our DFT code, 5 runs (93 atoms): 3,472 to 7,853 s each on 8 vCPUs (AMD EPYC, Intel Xeon).", "tighter r²SCAN+rVV10 relaxations of the phases in our DFT code, 11 runs (93 atoms): 48 to 345 s each on 8 vCPUs (AMD EPYC, Intel Xeon).", "r²SCAN+rVV10 single points in our DFT code, with a search for lower electronic states and Bader charges (93 atoms): 532 s on 16 vCPUs (AMD EPYC).", "the phases, bands and saddle relaxed again in r²SCAN, in our DFT code, with steps from PET-MAD (93 atoms): 285 s on 8 vCPUs (AMD EPYC).", "tighter r²SCAN relaxations of the phases in our DFT code (93 atoms): 247 s on 8 vCPUs (Intel Xeon).", "r²SCAN single points in our DFT code, with a search for lower electronic states (93 atoms): 177 s on 16 vCPUs (AMD EPYC).", "the phases, bands and saddle relaxed again in PBEsol, in our DFT code, with steps from PET-MAD (93 atoms): 202 s on 8 vCPUs (AMD EPYC).", "tighter PBEsol relaxations of the phases in our DFT code (93 atoms): 132 s on 8 vCPUs (AMD EPYC).", "PBEsol single points in our DFT code, with a search for lower electronic states (93 atoms): 108 s on 16 vCPUs (AMD EPYC).", "the phases, bands and saddle relaxed again in LDA, in our DFT code, with steps from PET-MAD (93 atoms): 212 s on 8 vCPUs (AMD EPYC).", "tighter LDA relaxations of the phases in our DFT code (93 atoms): 296 s on 8 vCPUs (Intel Xeon).", "LDA single points in our DFT code, with a search for lower electronic states (93 atoms): 103 s on 16 vCPUs (AMD EPYC).", "HSE06 single points in our DFT code, with a search for lower electronic states (93 atoms): 39 s on one H200.", "r²SCAN+rVV10 single points in our DFT code, with a search for lower electronic states (93 atoms): 184 s on 8 vCPUs (AMD EPYC)."]}